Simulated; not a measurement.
{"formula": "Mn2VO6", "space_group": "P4_2/mnm", "property": "effective masses", "method": {"name": "r²SCAN+U without spin–orbit coupling or phonons, as the bare bands' conductivity masses, averaged over each edge's carriers at 300 K", "program": "The DFT code and BoltzTraP2 26.3.1", "known_error": "We have no test on magnets, whose masses depend strongly on the functional and the U."}, "notes": ["A carrier's mass is the harmonic mean over directions.", "The distance to the next band is the least at one k-point, among the states within 0.1 eV of the edge.", "A density-of-states mass is that of one band with both spins which would hold as many carriers.", "The moments are held in their order, which a real crystal may have lost at 300 K. Another order, even of nearly the same energy, can halve or double a heavy mass.", "These masses can depend strongly on the U, and with the same U two codes differed by a quarter in one of our tests. Real carriers in such a crystal may hop as small polarons, which are left out.", "Coordinates of k are in the reciprocal axes of the conventional cell.", "The remaining notes are on the crystal's structure and ground state.", "In our tests on oxides, the gap in r²SCAN with a U missed measured ones by 0.5 eV on average, and was about as often too wide as too narrow.", "r²SCAN+U can choose the wrong magnetic order, or give one to a crystal that really has none."], "caution": "Some of these results are doubtful; see the notes after them.", "structure": {"cell": {"a": 4.432, "c": 8.703}, "sites": [["Mn", "4e", 0, 0, 0.3331], ["V", "2a", 0, 0, 0], ["O", "4f", 0.305, 0.305, 0], ["O", "8j", 0.3051, 0.3051, 0.3328]], "relaxed_in": "r²SCAN+U (U = 1.7 eV on Mn and 1 eV on V)", "starting_structure": "a calculated one from the Alexandria database"}, "values": {"electron_mass_mₑ": 1.2, "electron_masses_by_direction_mₑ": {"in the ab plane": 0.96, "along c": 2.2}, "electron_density_of_states_mass_mₑ": 0.78, "effective_density_of_conduction_states_at_300_K_per_cm3": 1.7e+19, "conduction_bottom_at": "Γ", "distance_to_the_next_conduction_band_of_its_spin_eV": 0.17, "distance_to_the_conduction_bottom_of_the_other_spin_eV": 1.25, "hole_mass_mₑ": 2.8, "hole_masses_by_direction_mₑ": {"in the ab plane": 2.1, "along c": 8.1}, "hole_density_of_states_mass_mₑ": 10, "effective_density_of_valence_states_at_300_K_per_cm3": 8.2e+20, "valence_top_at": "near k = (0.33, 0, 0.19)", "distance_to_the_next_valence_band_of_its_spin_eV": 0.0, "distance_to_the_valence_top_of_the_other_spin_eV": 0.58}, "ground_state": {"method": "r²SCAN+U", "program": "dft", "energy_above_hull_meV_per_atom": 16, "magnetic_order": "ferromagnetic"}, "notes_on_the_results": {"notes": ["HSE06 puts the valence top at R, so the holes' masses may differ from these.", "The gap of these bands, 0.25 eV, is well under HSE06's, 1.21, but HSE06 can overstate the gaps of such compounds, so either may be the nearer.", "The real crystal may be a metal, without these band edges.", "The remaining notes are on the crystal's structure and ground state.", "The gap depends on the magnetic order: on the k-points of the final runs in r²SCAN+U, an order with opposed spins at +15.6 meV per Mn or V atom has a gap about 0.4 eV wider than the given order's."]}, "run_times": {"this_property": ["r²SCAN+U single point with band energies, 7 runs (18 atoms, 288 k-points, spin-polarised): from 11 s (bands at 1 k-point) to 32 s (bands at 320 k-points) on 16 vCPUs (AMD EPYC), summing to 2.5 min.", "BoltzTraP2, band interpolation and Boltzmann transport (18 atoms, 4 bands, 556 irreducible k-points): 15 s on 4 vCPUs (Intel Xeon).", "Together these used 41 vCPU-minutes."]}}